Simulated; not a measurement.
{"formula": "ThGa2", "space_group": "I4_1/amd", "property": "Seebeck coefficient against doping and temperature", "of": {"carriers": "holes"}, "method": {"name": "Boltzmann equation at a constant relaxation time, on r²SCAN's bands with spin–orbit coupling", "program": "The DFT code and BoltzTraP2 26.3.1", "known_error": "In our tests on six undoped semimetals at 300 K, it had the wrong sign in four, and missed the measured coefficients by 9 to 177 μV/K. In later tests with the DFT code on ScAs and WSi₂, whose bands overlap by over 1 eV, it had the right signs, and missed their small coefficients by up to 7 μV/K. Our only test on a doped crystal whose bands overlap by over 0.1 eV in r²SCAN was Cu₃SbSe₄, which is really a semiconductor, and there it missed measured coefficients by up to 340 μV/K."}, "notes": ["BoltzTraP2 interpolated the bands from 668 k-points that symmetry leaves distinct, and misses further points near the edges by about 4 meV.", "Each mass is that of one parabolic band with as many holes and the same conductivity or Seebeck coefficient. Those are of the holes alone, and count the undoped crystal's own among them.", "The values without an axis are for grains of all orientations side by side.", "While one sign of carrier conducts, the coefficient depends on how the relaxation time changes with energy, and not on its length. The second set of values has scattering in proportion to the density of states, which in doped crystals missed measurements by more, nearly always falling short, and sometimes had the wrong sign. Among undoped semimetals it had the measured sign in CoSi, NbP, NbAs, TaAs and ScAs, but on r²SCAN's bands not in Fe₂VAl.", "Doping only moves the Fermi level in the static crystal's bands, which is crude at 10²¹ per cm³. Phonon drag and polarons are left out, and whether the crystal can be so doped or so heated isn't calculated."], "caution": "Some of these results are doubtful; see the notes after them.", "structure": {"origin_choice": 2, "cell": {"a": 4.263, "c": 14.639}, "sites": [["Th", "4a", 0, 0.75, 0.125], ["Ga", "8e", 0, 0.25, 0.2917]], "relaxed_in": "r²SCAN", "starting_structure": "a measured one from the Crystallography Open Database"}, "values": {"net_doping_per_cm3": [1e+18, 1e+19, 1e+20, 1e+21], "seebeck_coefficient_microvolt_per_K": {"300 K": [0, 6, 59, 35], "600 K": [6, 9, 34, 63], "900 K": [7, 9, 21, 66]}, "seebeck_coefficient_with_scattering_by_density_of_states_microvolt_per_K": {"300 K": [30, 31, 36, 12], "600 K": [42, 43, 46, 28], "900 K": [41, 42, 44, 35]}, "seebeck_coefficient_by_axis_microvolt_per_K": {"a": {"300 K": [-4, 3, 59, 35], "600 K": [1, 4, 30, 63], "900 K": [4, 5, 18, 67]}, "c": {"300 K": [8, 14, 60, 36], "600 K": [18, 20, 43, 62], "900 K": [16, 17, 29, 64]}}, "conductivity_over_relaxation_time_1e18_per_ohm_m_s": {"300 K": [29, 29, 33, 140], "600 K": [57, 57, 59, 130], "900 K": [84, 85, 86, 130]}, "conductivity_over_relaxation_time_by_axis_1e18_per_ohm_m_s": {"a": {"300 K": [30, 30, 35, 150], "600 K": [60, 60, 62, 140], "900 K": [90, 90, 91, 140]}, "c": {"300 K": [26, 26, 31, 130], "600 K": [49, 49, 52, 120], "900 K": [73, 73, 75, 110]}}, "undoped_seebeck_coefficient_microvolt_per_K": {"300 K": -1, "600 K": 6, "900 K": 7}, "undoped_seebeck_coefficient_with_scattering_by_density_of_states_microvolt_per_K": {"300 K": 30, "600 K": 42, "900 K": 41}, "undoped_seebeck_coefficient_by_axis_microvolt_per_K": {"a": {"300 K": -4, "600 K": 1, "900 K": 4}, "c": {"300 K": 7, "600 K": 17, "900 K": 16}}, "undoped_conductivity_over_relaxation_time_1e18_per_ohm_m_s": {"300 K": 29, "600 K": 57, "900 K": 84}, "undoped_conductivity_over_relaxation_time_by_axis_1e18_per_ohm_m_s": {"a": {"300 K": 30, "600 K": 60, "900 K": 90}, "c": {"300 K": 26, "600 K": 49, "900 K": 73}}, "undoped_carriers_of_each_sign_per_cm3": {"300 K": 7.5e+19, "600 K": 1.9e+20, "900 K": 3.5e+20}, "fermi_level_below_the_valence_band_top_eV": {"300 K": [0.07, 0.07, 0.1, 0.26], "600 K": [0.09, 0.09, 0.1, 0.25], "900 K": [0.1, 0.1, 0.11, 0.24]}, "conductivity_mass_in_electron_masses": {"300 K": [0.14, 0.14, 0.14, 0.2], "600 K": [0.16, 0.17, 0.17, 0.22], "900 K": [0.2, 0.2, 0.2, 0.25]}, "seebeck_mass_in_electron_masses": {"300 K": [1.2, 1.2, 1.3, 1.2], "600 K": [1.3, 1.3, 1.3, 1.2], "900 K": [1.3, 1.2, 1.2, 1.1]}, "highest_power_factor_over_relaxation_time_1e10_W_per_m_K2_s": {"300 K": 37, "600 K": 59, "900 K": 57}, "doping_at_that_power_factor_per_cm3": {"300 K": 4e+20, "600 K": 7e+20, "900 K": 1e+21}, "seebeck_coefficient_at_that_power_factor_microvolt_per_K": {"300 K": 74, "600 K": 75, "900 K": 66}, "overlap_of_these_bands_eV": 0.17}, "ground_state": {"method": "r²SCAN", "program": "dft", "energy_above_hull_meV_per_atom": 0, "magnetic_order": "none"}, "notes_on_the_results": {"notes": ["The undoped crystal's own electrons and holes change the coefficient by 10 μV/K or more up to 10²⁰ per cm³ at 300 K, up to 10²⁰ at 600 K and up to 10²¹ at 900 K, and the second set's often at heavier doping and lower temperature too. Those values hang on the overlap, and on giving electrons and holes the same relaxation time. r²SCAN can close a real gap. HSE06 gives these bands no gap.", "The bands have an overlap of 0.17 eV, against an overlap of 0.30 eV without spin–orbit coupling. A narrow gap or an overlap can change much with the method, and these results with it. r²SCAN puts empty f bands too low and filled ones too high, so these results would be unreliable if the narrow f bands of Th lay near a band edge, which this calculation doesn't tell.", "Within 0.3 eV of their top, the valence bands have maxima at a point near k = (0.21, 0.2, 0.01) (4 valleys), at a point near k = (0.47, 0, 0.01) (4 valleys, 0.03 eV lower) and at a point near k = (0.22, 0, 0.99) (4 valleys, 0.07 eV lower). Here k is in the reciprocal axes of the conventional cell. Valleys with a barrier of under 15 meV between them count as one.", "If the real crystal has a gap, even HSE06 may leave it too narrow or closed, since the structure was relaxed without one, which can move the bonds that set it.", "The undoped values hang on the overlap, and the coefficient above all on the assumption that electrons and holes have the same relaxation time. At 300 K the two sets disagree even in its sign, so the bands alone don't settle it.", "The highest power factor is sought among the dopings of 10¹⁷ to 10²¹ per cm³ that give the coefficient the carriers' own sign, and leave the Fermi level within 0.5 eV of the overlap. At 900 K it is still rising at one of those limits. At 300, 600 and 900 K its coefficient is under 100 μV/K in size, so the carriers' own conduction of heat would leave a poor thermoelectric."]}, "run_times": {"this_property": ["r²SCAN+SOC single point with band energies, 4 runs (6 atoms, 400 k-points): from 13 s (bands at 38 k-points) to 37 s (bands at 269 k-points) on 16 vCPUs (AMD EPYC), summing to 93 s.", "BoltzTraP2, band interpolation and Boltzmann transport (6 atoms, 7 bands, 668 irreducible k-points): 22 s on 4 vCPUs (AMD EPYC).", "BoltzTraP2, band interpolation and search for valleys (6 atoms, 7 bands, 668 irreducible k-points): 19 s on 4 vCPUs (AMD EPYC).", "Together these used 28 vCPU-minutes."]}}